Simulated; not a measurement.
{"series": "water at one passivated site (at H133, a dangling bond on Si, backed by two Si and one O) in a stack of SiO₂ on Si(001), by the passivant", "what_changes": "the passivant", "about": "These values are gathered from the members' own records, and the series may have further members that aren't given here. A pair of members is compared in the methods that have both. The methods disagree on it if two put it in opposite orders, each by more than any stated margin, and it's otherwise too close to tell if one is within that margin. Signs are counted likewise. A percentage is null where the mean size is within the margin. Agreement between methods doesn't show that they're right.", "quantities": [{"quantity": "the barrier from the start, in eV", "methods_and_checks": [{"for": ["Cl", "F"], "about": "Plane-wave PAW DFT, with waves that fade out about a cutoff of 510 eV and end at 561, the one k-point (¼, ¼, ¼) and 0.01 eV of Gaussian smearing. A learned potential proposed each route, and r²SCAN and HSE06 each relaxed its ends and its elastic band, unless a member's note says otherwise. The other hybrids are single points on HSE06's path, and the other functionals on r²SCAN's. Each member has its own lowest route, so the partner atoms can differ, as well as what the series changes. A route has a start and an end. Each is this route's own local minimum, with the reactants or the products side by side, and their lowest form can lie well under it. A site alone was relaxed once from the clean stack's structure, with no search for lower forms. Against 10 measured activation energies of H₂'s reaction with dangling bonds and of the H's loss, with zero-point terms, HSE06 was 0.35 eV off on average (16% of their size). That missed our marks, but beat predicting no change between like cases. The others' mean misses were: HISS 0.36 eV (17%), r²SCAN 0.39 eV (18%). At the Si and Ge of a channel, its barriers counted from H₂ in the gas were on average 0.33 eV too low (21%), and its energies to free an H atom 0.48 eV too high (18%). Some of the measured barriers count from H₂ dissolved in the oxide, which could move that first error by 0.1 eV (6%) either way. Those are all in Si, SiGe, SiC or SiO₂, and no other material's, passivant's or step's energy was checked."}, {"for": ["H"], "about": "Plane-wave PAW DFT, with waves that fade out about a cutoff of 510 eV and end at 561, the one k-point (¼, ¼, ¼) and 0.01 eV of Gaussian smearing. A learned potential proposed each route, and r²SCAN and HSE06 each relaxed its ends and its elastic band, unless a member's note says otherwise. The other hybrids are single points on HSE06's path, and the other functionals on r²SCAN's. Each member has its own lowest route, so the partner atoms can differ, as well as what the series changes. A route has a start and an end. Each is this route's own local minimum, with the reactants or the products side by side, and their lowest form can lie well under it. Against 10 measured activation energies of H₂'s reaction with dangling bonds and of the H's loss, with zero-point terms, HSE06 was 0.35 eV off on average (16% of their size). That missed our marks, but beat predicting no change between like cases. The others' mean misses were: HISS 0.36 eV (17%), r²SCAN 0.39 eV (18%). At the Si and Ge of a channel, its barriers counted from H₂ in the gas were on average 0.33 eV too low (21%), and its energies to free an H atom 0.48 eV too high (18%). Some of the measured barriers count from H₂ dissolved in the oxide, which could move that first error by 0.1 eV (6%) either way. Those are all in Si, SiGe, SiC or SiO₂, and no other material's, passivant's or step's energy was checked."}], "members": [{"member": "Cl", "note": "In HSE06 and r²SCAN the program warned that an end may lie above its minimum, which would make the barrier from it too low.", "HSE06": 1.29, "HISS": 1.22, "r²SCAN": 1.23, "r²SCAN+rVV10": 1.21, "RPBE": 1.6}, {"member": "F", "note": "In HSE06 the program warned that an end may lie above its minimum, which would make the barrier from it too low.", "HSE06": 1.62, "HISS": 1.68, "r²SCAN": 1.55, "r²SCAN+rVV10": 1.51, "RPBE": 1.83}, {"member": "H", "note": "In r²SCAN another route's end, with the products placed otherwise, lies 0.75 eV under this one's, so the barrier from there is that much higher.", "HSE06": 1.38, "HISS": 1.47, "r²SCAN": 1.31, "r²SCAN+rVV10": 1.29, "RPBE": 1.51}], "agreement": {"margin": 0.05, "all methods": {"on_each_member's_sign": {"agree": 3, "disagree": 0}, "on_each_pair's_order": {"agree": 2, "disagree": 1}}, "HISS against HSE06": {"on_each_member's_sign": {"agree": 3, "disagree": 0}, "on_each_pair's_order": {"agree": 3, "disagree": 0}, "mean_difference": 0.0267, "mean_absolute_difference_as_percent_of_the_mean_size": 5.1, "mean_absolute_difference_in_changes_between_members_as_percent_of_their_mean_size": 48.5}, "r²SCAN against HSE06": {"on_each_member's_sign": {"agree": 3, "disagree": 0}, "on_each_pair's_order": {"agree": 3, "disagree": 0}, "mean_difference": -0.0667, "mean_absolute_difference_as_percent_of_the_mean_size": 4.7, "mean_absolute_difference_in_changes_between_members_as_percent_of_their_mean_size": 3.0}, "r²SCAN+rVV10 against HSE06": {"on_each_member's_sign": {"agree": 3, "disagree": 0}, "on_each_pair's_order": {"agree": 3, "disagree": 0}, "mean_difference": -0.0933, "mean_absolute_difference_as_percent_of_the_mean_size": 6.5, "mean_absolute_difference_in_changes_between_members_as_percent_of_their_mean_size": 9.1}, "RPBE against HSE06": {"on_each_member's_sign": {"agree": 3, "disagree": 0}, "on_each_pair's_order": {"agree": 2, "disagree": 1}, "mean_difference": 0.217, "mean_absolute_difference_as_percent_of_the_mean_size": 15.2, "mean_absolute_difference_in_changes_between_members_as_percent_of_their_mean_size": 54.5}}}, {"quantity": "the reverse barrier, in eV", "methods_and_checks": [{"for": ["Cl", "F"], "about": "Plane-wave PAW DFT, with waves that fade out about a cutoff of 510 eV and end at 561, the one k-point (¼, ¼, ¼) and 0.01 eV of Gaussian smearing. A learned potential proposed each route, and r²SCAN and HSE06 each relaxed its ends and its elastic band, unless a member's note says otherwise. The other hybrids are single points on HSE06's path, and the other functionals on r²SCAN's. Each member has its own lowest route, so the partner atoms can differ, as well as what the series changes. A route has a start and an end. Each is this route's own local minimum, with the reactants or the products side by side, and their lowest form can lie well under it. A site alone was relaxed once from the clean stack's structure, with no search for lower forms. Against 10 measured activation energies of H₂'s reaction with dangling bonds and of the H's loss, with zero-point terms, HSE06 was 0.35 eV off on average (16% of their size). That missed our marks, but beat predicting no change between like cases. The others' mean misses were: HISS 0.36 eV (17%), r²SCAN 0.39 eV (18%). At the Si and Ge of a channel, its barriers counted from H₂ in the gas were on average 0.33 eV too low (21%), and its energies to free an H atom 0.48 eV too high (18%). Some of the measured barriers count from H₂ dissolved in the oxide, which could move that first error by 0.1 eV (6%) either way. Those are all in Si, SiGe, SiC or SiO₂, and no other material's, passivant's or step's energy was checked."}, {"for": ["H"], "about": "Plane-wave PAW DFT, with waves that fade out about a cutoff of 510 eV and end at 561, the one k-point (¼, ¼, ¼) and 0.01 eV of Gaussian smearing. A learned potential proposed each route, and r²SCAN and HSE06 each relaxed its ends and its elastic band, unless a member's note says otherwise. The other hybrids are single points on HSE06's path, and the other functionals on r²SCAN's. Each member has its own lowest route, so the partner atoms can differ, as well as what the series changes. A route has a start and an end. Each is this route's own local minimum, with the reactants or the products side by side, and their lowest form can lie well under it. Against 10 measured activation energies of H₂'s reaction with dangling bonds and of the H's loss, with zero-point terms, HSE06 was 0.35 eV off on average (16% of their size). That missed our marks, but beat predicting no change between like cases. The others' mean misses were: HISS 0.36 eV (17%), r²SCAN 0.39 eV (18%). At the Si and Ge of a channel, its barriers counted from H₂ in the gas were on average 0.33 eV too low (21%), and its energies to free an H atom 0.48 eV too high (18%). Some of the measured barriers count from H₂ dissolved in the oxide, which could move that first error by 0.1 eV (6%) either way. Those are all in Si, SiGe, SiC or SiO₂, and no other material's, passivant's or step's energy was checked."}], "members": [{"member": "Cl", "note": "In HSE06 and r²SCAN the program warned that an end may lie above its minimum, which would make the barrier from it too low.", "HSE06": 0.12, "HISS": 0.09, "r²SCAN": 0.14, "r²SCAN+rVV10": 0.14, "RPBE": 0.13}, {"member": "F", "note": "In HSE06 the program warned that an end may lie above its minimum, which would make the barrier from it too low.", "HSE06": 1.13, "HISS": 1.21, "r²SCAN": 1.1, "r²SCAN+rVV10": 1.1, "RPBE": 1.08}, {"member": "H", "note": "In r²SCAN another route's end, with the products placed otherwise, lies 0.75 eV under this one's, so the barrier from there is that much higher.", "HSE06": 1.15, "HISS": 1.31, "r²SCAN": 1.13, "r²SCAN+rVV10": 1.11, "RPBE": 1.01}], "agreement": {"margin": 0.05, "all methods": {"on_each_member's_sign": {"agree": 3, "disagree": 0}, "on_each_pair's_order": {"agree": 2, "disagree": 1}}, "HISS against HSE06": {"on_each_member's_sign": {"agree": 3, "disagree": 0}, "on_each_pair's_order": {"agree": 2, "disagree": 0, "too_close_to_tell": 1}, "mean_difference": 0.07, "mean_absolute_difference_as_percent_of_the_mean_size": 11.3, "mean_absolute_difference_in_changes_between_members_as_percent_of_their_mean_size": 18.4}, "r²SCAN against HSE06": {"on_each_member's_sign": {"agree": 3, "disagree": 0}, "on_each_pair's_order": {"agree": 2, "disagree": 0, "too_close_to_tell": 1}, "mean_difference": -0.01, "mean_absolute_difference_as_percent_of_the_mean_size": 2.9, "mean_absolute_difference_in_changes_between_members_as_percent_of_their_mean_size": 4.9}, "r²SCAN+rVV10 against HSE06": {"on_each_member's_sign": {"agree": 3, "disagree": 0}, "on_each_pair's_order": {"agree": 2, "disagree": 0, "too_close_to_tell": 1}, "mean_difference": -0.0167, "mean_absolute_difference_as_percent_of_the_mean_size": 3.7, "mean_absolute_difference_in_changes_between_members_as_percent_of_their_mean_size": 5.8}, "RPBE against HSE06": {"on_each_member's_sign": {"agree": 3, "disagree": 0}, "on_each_pair's_order": {"agree": 2, "disagree": 0, "too_close_to_tell": 1}, "mean_difference": -0.06, "mean_absolute_difference_as_percent_of_the_mean_size": 8.3, "mean_absolute_difference_in_changes_between_members_as_percent_of_their_mean_size": 14.6}}}, {"quantity": "the reaction energy, in eV", "methods_and_checks": [{"for": ["Cl", "F"], "about": "Plane-wave PAW DFT, with waves that fade out about a cutoff of 510 eV and end at 561, the one k-point (¼, ¼, ¼) and 0.01 eV of Gaussian smearing. A learned potential proposed each route, and r²SCAN and HSE06 each relaxed its ends and its elastic band, unless a member's note says otherwise. The other hybrids are single points on HSE06's path, and the other functionals on r²SCAN's. Each member has its own lowest route, so the partner atoms can differ, as well as what the series changes. A route has a start and an end. Each is this route's own local minimum, with the reactants or the products side by side, and their lowest form can lie well under it. A site alone was relaxed once from the clean stack's structure, with no search for lower forms. Against 10 measured activation energies of H₂'s reaction with dangling bonds and of the H's loss, with zero-point terms, HSE06 was 0.35 eV off on average (16% of their size). That missed our marks, but beat predicting no change between like cases. The others' mean misses were: HISS 0.36 eV (17%), r²SCAN 0.39 eV (18%). At the Si and Ge of a channel, its barriers counted from H₂ in the gas were on average 0.33 eV too low (21%), and its energies to free an H atom 0.48 eV too high (18%). Some of the measured barriers count from H₂ dissolved in the oxide, which could move that first error by 0.1 eV (6%) either way. Those are all in Si, SiGe, SiC or SiO₂, and no other material's, passivant's or step's energy was checked."}, {"for": ["H"], "about": "Plane-wave PAW DFT, with waves that fade out about a cutoff of 510 eV and end at 561, the one k-point (¼, ¼, ¼) and 0.01 eV of Gaussian smearing. A learned potential proposed each route, and r²SCAN and HSE06 each relaxed its ends and its elastic band, unless a member's note says otherwise. The other hybrids are single points on HSE06's path, and the other functionals on r²SCAN's. Each member has its own lowest route, so the partner atoms can differ, as well as what the series changes. A route has a start and an end. Each is this route's own local minimum, with the reactants or the products side by side, and their lowest form can lie well under it. Against 10 measured activation energies of H₂'s reaction with dangling bonds and of the H's loss, with zero-point terms, HSE06 was 0.35 eV off on average (16% of their size). That missed our marks, but beat predicting no change between like cases. The others' mean misses were: HISS 0.36 eV (17%), r²SCAN 0.39 eV (18%). At the Si and Ge of a channel, its barriers counted from H₂ in the gas were on average 0.33 eV too low (21%), and its energies to free an H atom 0.48 eV too high (18%). Some of the measured barriers count from H₂ dissolved in the oxide, which could move that first error by 0.1 eV (6%) either way. Those are all in Si, SiGe, SiC or SiO₂, and no other material's, passivant's or step's energy was checked."}], "members": [{"member": "Cl", "note": "In HSE06 and r²SCAN the program warned that an end may lie above its minimum, which would make the barrier from it too low.", "HSE06": 1.17, "HISS": 1.13, "r²SCAN": 1.1, "r²SCAN+rVV10": 1.07, "RPBE": 1.47}, {"member": "F", "note": "In HSE06 the program warned that an end may lie above its minimum, which would make the barrier from it too low.", "HSE06": 0.5, "HISS": 0.47, "r²SCAN": 0.44, "r²SCAN+rVV10": 0.41, "RPBE": 0.75}, {"member": "H", "note": "In r²SCAN another route's end, with the products placed otherwise, lies 0.75 eV under this one's, so the barrier from there is that much higher.", "HSE06": 0.23, "HISS": 0.17, "r²SCAN": 0.19, "r²SCAN+rVV10": 0.18, "RPBE": 0.49}], "agreement": {"margin": 0.05, "all methods": {"on_each_member's_sign": {"agree": 3, "disagree": 0}, "on_each_pair's_order": {"agree": 3, "disagree": 0}}, "HISS against HSE06": {"on_each_member's_sign": {"agree": 3, "disagree": 0}, "on_each_pair's_order": {"agree": 3, "disagree": 0}, "mean_difference": -0.0433, "mean_absolute_difference_as_percent_of_the_mean_size": 6.8, "mean_absolute_difference_in_changes_between_members_as_percent_of_their_mean_size": 3.2}, "r²SCAN against HSE06": {"on_each_member's_sign": {"agree": 3, "disagree": 0}, "on_each_pair's_order": {"agree": 3, "disagree": 0}, "mean_difference": -0.0567, "mean_absolute_difference_as_percent_of_the_mean_size": 8.9, "mean_absolute_difference_in_changes_between_members_as_percent_of_their_mean_size": 3.2}, "r²SCAN+rVV10 against HSE06": {"on_each_member's_sign": {"agree": 3, "disagree": 0}, "on_each_pair's_order": {"agree": 3, "disagree": 0}, "mean_difference": -0.08, "mean_absolute_difference_as_percent_of_the_mean_size": 12.6, "mean_absolute_difference_in_changes_between_members_as_percent_of_their_mean_size": 5.3}, "RPBE against HSE06": {"on_each_member's_sign": {"agree": 3, "disagree": 0}, "on_each_pair's_order": {"agree": 3, "disagree": 0}, "mean_difference": 0.27, "mean_absolute_difference_as_percent_of_the_mean_size": 42.6, "mean_absolute_difference_in_changes_between_members_as_percent_of_their_mean_size": 5.3}}}, {"quantity": "the top's height over the separated reactants, with the site neutral, any molecule in the gas and any carrier at the band edge of Si, in eV", "methods_and_checks": [{"for": ["Cl", "F"], "about": "Plane-wave PAW DFT, with waves that fade out about a cutoff of 510 eV and end at 561, the one k-point (¼, ¼, ¼) and 0.01 eV of Gaussian smearing. A learned potential proposed each route, and r²SCAN and HSE06 each relaxed its ends and its elastic band, unless a member's note says otherwise. The other hybrids are single points on HSE06's path, and the other functionals on r²SCAN's. Each member has its own lowest route, so the partner atoms can differ, as well as what the series changes. A route has a start and an end. Each is this route's own local minimum, with the reactants or the products side by side, and their lowest form can lie well under it. A site alone was relaxed once from the clean stack's structure, with no search for lower forms. Against 10 measured activation energies of H₂'s reaction with dangling bonds and of the H's loss, with zero-point terms, HSE06 was 0.35 eV off on average (16% of their size). That missed our marks, but beat predicting no change between like cases. The others' mean misses were: HISS 0.36 eV (17%), r²SCAN 0.39 eV (18%). At the Si and Ge of a channel, its barriers counted from H₂ in the gas were on average 0.33 eV too low (21%), and its energies to free an H atom 0.48 eV too high (18%). Some of the measured barriers count from H₂ dissolved in the oxide, which could move that first error by 0.1 eV (6%) either way. Those are all in Si, SiGe, SiC or SiO₂, and no other material's, passivant's or step's energy was checked."}, {"for": ["H"], "about": "Plane-wave PAW DFT, with waves that fade out about a cutoff of 510 eV and end at 561, the one k-point (¼, ¼, ¼) and 0.01 eV of Gaussian smearing. A learned potential proposed each route, and r²SCAN and HSE06 each relaxed its ends and its elastic band, unless a member's note says otherwise. The other hybrids are single points on HSE06's path, and the other functionals on r²SCAN's. Each member has its own lowest route, so the partner atoms can differ, as well as what the series changes. A route has a start and an end. Each is this route's own local minimum, with the reactants or the products side by side, and their lowest form can lie well under it. Against 10 measured activation energies of H₂'s reaction with dangling bonds and of the H's loss, with zero-point terms, HSE06 was 0.35 eV off on average (16% of their size). That missed our marks, but beat predicting no change between like cases. The others' mean misses were: HISS 0.36 eV (17%), r²SCAN 0.39 eV (18%). At the Si and Ge of a channel, its barriers counted from H₂ in the gas were on average 0.33 eV too low (21%), and its energies to free an H atom 0.48 eV too high (18%). Some of the measured barriers count from H₂ dissolved in the oxide, which could move that first error by 0.1 eV (6%) either way. Those are all in Si, SiGe, SiC or SiO₂, and no other material's, passivant's or step's energy was checked."}], "members": [{"member": "Cl", "note": "In HSE06 and r²SCAN the program warned that an end may lie above its minimum, which would make the barrier from it too low.", "HSE06": 0.95, "HISS": 0.86, "r²SCAN": 0.76, "r²SCAN+rVV10": 0.55, "RPBE": 1.47}, {"member": "F", "note": "In HSE06 the program warned that an end may lie above its minimum, which would make the barrier from it too low.", "HSE06": 1.29, "HISS": 1.32, "r²SCAN": 1.08, "r²SCAN+rVV10": 0.87, "RPBE": 1.69}, {"member": "H", "note": "In r²SCAN another route's end, with the products placed otherwise, lies 0.75 eV under this one's, so the barrier from there is that much higher.", "HSE06": 1.06, "HISS": 1.13, "r²SCAN": 0.86, "r²SCAN+rVV10": 0.66, "RPBE": 1.38}], "agreement": {"margin": 0.05, "all methods": {"on_each_member's_sign": {"agree": 3, "disagree": 0}, "on_each_pair's_order": {"agree": 2, "disagree": 1}}, "HISS against HSE06": {"on_each_member's_sign": {"agree": 3, "disagree": 0}, "on_each_pair's_order": {"agree": 3, "disagree": 0}, "mean_difference": 0.00333, "mean_absolute_difference_as_percent_of_the_mean_size": 5.8, "mean_absolute_difference_in_changes_between_members_as_percent_of_their_mean_size": 47.1}, "r²SCAN against HSE06": {"on_each_member's_sign": {"agree": 3, "disagree": 0}, "on_each_pair's_order": {"agree": 3, "disagree": 0}, "mean_difference": -0.2, "mean_absolute_difference_as_percent_of_the_mean_size": 18.2, "mean_absolute_difference_in_changes_between_members_as_percent_of_their_mean_size": 5.9}, "r²SCAN+rVV10 against HSE06": {"on_each_member's_sign": {"agree": 3, "disagree": 0}, "on_each_pair's_order": {"agree": 3, "disagree": 0}, "mean_difference": -0.407, "mean_absolute_difference_as_percent_of_the_mean_size": 37.0, "mean_absolute_difference_in_changes_between_members_as_percent_of_their_mean_size": 5.9}, "RPBE against HSE06": {"on_each_member's_sign": {"agree": 3, "disagree": 0}, "on_each_pair's_order": {"agree": 2, "disagree": 1}, "mean_difference": 0.413, "mean_absolute_difference_as_percent_of_the_mean_size": 37.6, "mean_absolute_difference_in_changes_between_members_as_percent_of_their_mean_size": 58.8}}}]}